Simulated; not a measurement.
{"formula": "Sr4Rh3Zn", "space_group": "Pmm2", "property": "magnetic ordering temperature, exchange couplings and magnons", "method": {"name": "r²SCAN linear response, with a classical Monte Carlo", "program": "The DFT code and UppASD 6.0.2"}, "notes": ["The spins are turned slightly, with all the electrons free to relax, and the energy is mapped on E = −Σ J e·e over pairs of unit vectors, so a positive J favours parallel spins.", "The Curie–Weiss temperature is much rougher than an ordering temperature, and can have the wrong sign where couplings compete.", "A coupling's neighbours are the number of such pairs that an atom of its first site has, on average.", "An element's sites are numbered as they come in the structure."], "caution": "Some of these results are doubtful; see the notes after them.", "structure": {"cell": {"a": 4.489, "b": 4.609, "c": 10.796}, "sites": [["Sr", "1a", 0, 0, 0], ["Sr", "1b", 0, 0.5, 0.4969], ["Sr", "1c", 0.5, 0, 0.2952], ["Sr", "1d", 0.5, 0.5, 0.7734], ["Rh", "1a", 0, 0, 0.6824], ["Rh", "1b", 0, 0.5, 0.1883], ["Rh", "1c", 0.5, 0, 0.5959], ["Zn", "1d", 0.5, 0.5, 0.0928]], "relaxed_in": "r²SCAN", "starting_structure": "a calculated one from the Alexandria database"}, "values": {"neel_temperature_K": 51, "mean_field_temperature_K": 178, "curie_weiss_temperature_K": 174, "model_keeps_the_order": true, "magnon_bandwidth_meV": 669, "mean_spins_with_what_they_induce_μB": {"Rh1": 0.26, "Rh3": 0.24}, "chief_couplings": [{"pair": "Rh1–Rh3", "distance_Å": 2.43, "neighbours": 2, "spins": "parallel", "J_meV": 20.5}, {"pair": "Rh1–Rh3", "distance_Å": 5.21, "neighbours": 4, "spins": "parallel", "J_meV": 0.2}, {"pair": "Rh1–Rh3", "distance_Å": 6.8, "neighbours": 2, "spins": "parallel", "J_meV": -0.6}, {"pair": "Rh1–Rh3", "distance_Å": 12.8, "neighbours": 8, "spins": "opposed", "J_meV": -0.01}, {"pair": "Rh1–Rh1", "distance_Å": 4.49, "neighbours": 2, "spins": "parallel", "J_meV": 2.1}, {"pair": "Rh1–Rh1", "distance_Å": 4.61, "neighbours": 2, "spins": "parallel", "J_meV": -0.6}, {"pair": "Rh3–Rh3", "distance_Å": 4.49, "neighbours": 2, "spins": "parallel", "J_meV": 2.3}]}, "ground_state": {"method": "r²SCAN", "program": "dft", "energy_above_hull_meV_per_atom": 34, "magnetic_order": "antiferromagnetic", "kind_of_order_is_decided_in_this_method": false}, "notes_on_the_results": {"notes": ["In this calculation it is a metal.", "All of one atom's couplings add up to: Rh1 +45.6, Rh3 +46.2 meV. In such a sum each counts as positive where it favours this order. The model fades them out between 12 and 24 Å, and each sum is of the faded ones, though the chief couplings are given whole. In the model, parallel spins lie 0.40 meV per spin above this order, with the structure held.", "In the model this order is stable against every small turn, so no spiral, canting or other order lies lower.", "In one direction its order has next to no stiffness, since its layers or chains are hardly coupled or since couplings cancel, and a lone layer or chain of such spins never quite orders. So the Monte Carlo's figure is only an estimate: the temperature at which the order spreads across the finite sample that was simulated, or across one of its layers. Whether and where the real crystal orders would depend on its anisotropy and on quantum fluctuations, which are left out.", "The magnons are from linear spin-wave theory without anisotropy, and long waves travel at 14 km/s in the fastest direction. The long waves' speed in the slowest direction couldn't be settled. But the long waves depend too much on distant couplings for that to be given as a value. The higher magnons would be broadened by the electrons' spin flips. The model holds these small moments at a fixed size, so its magnons may be far off.", "The response is on a k-mesh of 216 points, with a smearing of 0.1 eV.", "Moments this small change their size as they turn, which the model leaves out, so the temperatures may be wrong by a factor of two or more.", "A metal's distant couplings converge slowly. In our test on 142 metals of up to 16 atoms, by the force theorem, a k-mesh 1.5 times as fine, with the couplings faded out by 36 Å, changed the mean-field temperature by a median 1%. It changed those stiffnesses and magnon speeds that we would give as values by a median 3%, and one in ten by over 14%, and it reversed the order's stability against small turns in 9 of the metals.", "The remaining notes are on the crystal's structure and ground state.", "The magnetic order is undecided, since the lowest states are too close to rank with confidence. DFT often gives a metal weak moments that the real one lacks, so this one's may not be real.", "The ground state leaves out spin–orbit coupling, which is strong on Rh, and can change or remove the moments, and with them the order and any gap."]}, "run_times": {"this_property": ["r²SCAN single point (16 atoms, 40 k-points, spin-polarised, light settings): 25 s on 4 vCPUs (AMD EPYC).", "r²SCAN single point with exchange couplings (16 atoms, 216 k-points, spin-polarised): 11 min on 16 vCPUs (Intel Xeon).", "UppASD, classical Heisenberg Monte Carlo temperature scan with the model's ground state and spin waves (4 spins and 1,064 couplings per cell, supercells of some thousands of spins): 6.1 min on 2 vCPUs (Intel Xeon).", "Together these used 3.1 vCPU-hours."]}}